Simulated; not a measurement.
{"material": "amorphous B₄₉C₃₀H₂₁ at 2.395 g/cm³", "family": "covalent amorphous films", "design": {"base": "B", "second": "C", "second_percent": 30, "third": "H", "third_percent": 21, "fourth": null, "fourth_percent": 0, "packing": 97}, "nominal_atomic_percent": {"B": 49.0, "C": 30.0, "H": 21.0}, "method": "One cell of this glass, which learned potentials quenched from the melt and DFT then relaxed. One cell's values scatter about the glass's. Springs hindered gas molecules from forming while it was hot, and where there is Si they also hinder any O from bonding to C or H. The density is an input. So fast a quench leaves far more dangling bonds than a real film has, and the composition may really crystallise or unmix. VASP then calculated the cells in r²SCAN+rVV10 at one k-point, without spin. A cell counts as relaxed if no force is over 0.15 eV/Å. A learned potential proposes how the ions follow a strain or a field, and directions in which it slides are pinned. That can leave one cell's modulus a fifth too high. The moduli are Voigt's averages, an upper bound. Neighbours are counted within 0.4 Å of the sum of their covalent radii but not across four-membered rings, and their means are over the atoms other than hydrogen. The mean bond length averages each kind of bond's median, and leaves out bonds to hydrogen. The formation energy is from the elements' crystals and molecules, whose runs had their own cutoff and k-meshes, with no correction. The electrons' responses are plain r²SCAN's. The spectrum is of independent electrons on a finer mesh, with the empty bands raised by HSE06's shift. The index is at 633 nm, from ε∞ in a finite field, with that spectrum's dispersion. A defect's absorption can pull a cell's index below √ε∞.", "check_against_measurements": {"summary": "Against measurements on deposited films, at their measured densities, this method's mean error, and its root-mean-square error in a change, were: Young's modulus 15% high and 31% (9 cases, and 4 with no value); index 31% high and 76% (10 cases, and 7 with no value); dielectric constant κ 4% low and 23% (13 cases, and 1 with no value). Over amorphous materials of all sorts, they were 1% high and 2% for 50 bond lengths, and 1% high and 13% for 53 coordination numbers. The index did no better than predicting no change. No formation energy or thermal conductivity was compared.", "properties": {"Young's modulus": {"bar": "missed, with an error in a change of 31%, against a bar of 22% and 143% for predicting no change", "least_change_taken_as_resolved": "37%"}, "dielectric constant κ": {"bar": "missed, with an error in a change of 23%, against a bar of 15% and 40% for predicting no change", "least_change_taken_as_resolved": "27%"}, "mean bond length": {"bar": "missed, with an error in a change of 2.7% among films, against a bar of 2% and 22% for predicting no change", "least_change_taken_as_resolved": "4%"}, "mean coordination number": {"bar": "missed, with an error in a change of 13% (15% among films), against a bar of 10% and 69% for predicting no change", "least_change_taken_as_resolved": "17%"}}, "failed": {"refractive index": "an error in a change of 76%, against a bar of 3.5% and 18% for predicting no change"}}, "atoms_in_the_cell": {"B": 59, "C": 36, "H": 25}, "density_g_per_cm3": 2.395, "youngs_modulus_gpa": 323.83, "mean_coordination": 4.832, "mean_bond_length_angstrom": 1.666, "formation_energy_ev_per_atom": 0.281, "pressure_gpa": 14.883, "bulk_modulus_gpa": 210.764, "shear_modulus_gpa": 130.165, "hse06_gap_between_levels_at_gamma_ev": 0.878, "failures": ["It gave no response to a field. Its ε∞ was very uneven or far too large, as a level in the gap can make it, and is left out."], "structure_from_the_learned_potential": {"cubic_cell_side_angstrom": 9.124, "positions_angstrom": {"B": [[8.79, 5.069, 3.627], [3.917, 8.616, 3.148], [0.797, 3.241, 4.703], [1.972, 1.864, 1.06], [8.802, 7.811, 9.008], [1.351, 4.171, 8.77], [2.342, 5.219, 7.738], [8.449, 6.742, 7.64], [2.967, 3.695, 5.084], [5.488, 3.358, 3.733], [4.558, 6.09, 5.265], [5.822, 8.339, 5.532], [8.154, 1.166, 3.505], [1.307, 7.239, 2.421], [3.8, 2.78, 3.581], [8.878, 7.206, 3.007], [7.13, 1.101, 4.875], [6.448, 1.905, 3.463], [4.058, 4.648, 6.107], [3.853, 5.302, 2.019], [2.352, 8.663, 2.161], [1.372, 9.033, 5.347], [1.957, 1.666, 3.576], [6.899, 6.501, 4.279], [2.546, 4.137, 1.98], [3.443, 2.6, 0.092], [8.143, 4.786, 6.006], [0.009, 0.919, 1.985], [1.267, 4.675, 3.034], [4.502, 3.73, 2.179], [8.42, 0.3, 8.425], [3.861, 6.016, 3.643], [4.579, 6.672, 7.596], [6.778, 6.46, 7.368], [1.289, 4.074, 7.077], [2.121, 3.322, 3.54], [8.194, 8.608, 4.225], [2.365, 1.814, 6.295], [3.312, 8.748, 0.374], [1.133, 6.182, 3.919], [2.287, 5.913, 2.479], [2.671, 7.486, 3.376], [7.393, 6.712, 8.987], [4.655, 3.193, 5.305], [7.678, 4.19, 0.144], [7.986, 9.065, 0.924], [2.976, 8.519, 4.7], [8.14, 8.834, 2.582], [4.098, 0.597, 4.428], [8.16, 2.45, 7.28], [7.269, 3.91, 7.592], [0.053, 8.278, 7.417], [6.08, 2.344, 1.194], [4.815, 8.184, 8.716], [4.563, 1.205, 2.938], [8.53, 1.84, 0.7], [5.525, 4.991, 2.769], [8.92, 4.167, 7.927], [5.631, 4.701, 5.469]], "C": [[0.027, 5.514, 6.925], [5.561, 5.76, 4.167], [6.709, 5.02, 6.577], [3.23, 1.702, 7.708], [2.462, 0.948, 4.903], [3.486, 8.021, 6.008], [4.73, 7.369, 6.144], [8.557, 4.004, 4.722], [4.515, 1.355, 7.322], [1.353, 8.489, 6.736], [5.315, 0.439, 8.11], [7.969, 1.271, 6.186], [3.157, 5.377, 4.97], [2.855, 1.024, 9.033], [1.678, 3.116, 5.955], [3.865, 5.185, 7.574], [6.775, 5.749, 2.058], [6.697, 9.032, 1.82], [7.507, 2.95, 1.047], [7.84, 0.034, 7.051], [5.816, 6.908, 8.673], [3.262, 7.671, 8.327], [7.789, 6.108, 3.122], [1.856, 5.895, 5.283], [2.637, 8.109, 7.092], [1.612, 0.945, 2.246], [5.897, 1.142, 2.176], [5.169, 1.927, 6.134], [4.83, 3.08, 0.738], [1.431, 5.693, 6.579], [2.138, 3.338, 0.688], [5.525, 0.765, 5.18], [7.236, 7.754, 5.125], [9.019, 1.759, 8.386], [7.607, 5.55, 0.829], [7.529, 7.793, 6.583]], "H": [[6.213, 6.671, 1.893], [6.109, 2.297, 6.504], [2.405, 8.088, 1.028], [6.221, 0.223, 7.588], [7.697, 3.244, 2.084], [6.098, 8.153, 1.697], [5.226, 3.916, 0.168], [2.82, 6.834, 8.853], [4.888, 7.971, 2.964], [5.682, 0.978, 8.991], [4.042, 5.927, 1.039], [6.858, 2.743, 7.808], [9.016, 1.283, 5.851], [7.707, 3.41, 4.42], [4.486, 8.521, 0.879], [1.747, 0.893, 8.913], [8.649, 5.668, 1.137], [0.626, 7.461, 0.505], [0.193, 4.391, 2.445], [5.483, 6.098, 0.187], [0.355, 8.803, 4.649], [4.362, 4.548, 8.272], [1.638, 5.452, 8.918], [9.097, 1.8, 3.988], [0.9, 1.82, 7.994]]}}, "structure_relaxed_by_dft": {"cubic_cell_side_angstrom": 9.124, "positions_angstrom": {"B": [[8.808, 5.231, 3.671], [3.934, 8.618, 3.171], [0.836, 3.341, 4.654], [1.994, 1.866, 1.075], [8.756, 7.825, 8.968], [1.343, 4.148, 8.73], [2.328, 5.256, 7.76], [8.264, 6.819, 7.542], [2.958, 3.715, 5.107], [5.505, 3.378, 3.797], [4.588, 6.068, 5.246], [5.84, 8.34, 5.532], [8.115, 1.176, 3.497], [1.351, 7.218, 2.392], [3.845, 2.786, 3.614], [8.931, 7.222, 3.024], [7.093, 1.137, 4.861], [6.421, 1.946, 3.449], [4.058, 4.642, 6.118], [3.869, 5.284, 2.018], [2.384, 8.653, 2.212], [1.413, 9.071, 5.388], [1.932, 1.652, 3.605], [6.899, 6.543, 4.249], [2.569, 4.139, 1.963], [3.403, 2.576, 0.074], [8.144, 4.815, 5.981], [0.043, 0.921, 1.93], [1.291, 4.654, 3.083], [4.488, 3.735, 2.179], [8.418, 0.352, 8.406], [3.795, 6.024, 3.628], [4.613, 6.616, 7.603], [6.616, 6.179, 7.514], [1.357, 4.105, 7.02], [2.141, 3.3, 3.532], [8.215, 8.665, 4.197], [2.307, 1.765, 6.331], [3.325, 8.706, 0.435], [1.149, 6.244, 3.948], [2.327, 5.914, 2.514], [2.683, 7.444, 3.445], [7.37, 6.743, 8.992], [4.619, 3.164, 5.318], [7.791, 4.188, 0.158], [7.926, 9.032, 0.862], [3.007, 8.487, 4.739], [8.18, 8.864, 2.553], [4.074, 0.597, 4.432], [8.172, 2.478, 7.26], [7.314, 3.884, 7.535], [0.093, 8.329, 7.424], [6.073, 2.338, 1.194], [4.804, 8.117, 8.746], [4.564, 1.216, 2.957], [8.549, 1.812, 0.611], [5.573, 5.0, 2.726], [8.908, 4.273, 7.918], [5.614, 4.617, 5.419]], "C": [[9.086, 5.582, 6.929], [5.553, 5.769, 4.101], [6.674, 4.939, 6.536], [3.182, 1.642, 7.738], [2.507, 0.974, 4.914], [3.517, 7.981, 6.057], [4.809, 7.331, 6.16], [8.573, 4.079, 4.705], [4.452, 1.261, 7.326], [1.39, 8.531, 6.766], [5.292, 0.363, 8.112], [7.933, 1.369, 6.155], [3.138, 5.352, 4.988], [2.811, 0.982, 9.074], [1.656, 3.091, 5.948], [3.857, 5.185, 7.578], [6.82, 5.712, 2.02], [6.714, 9.016, 1.846], [7.502, 2.932, 0.992], [7.84, 0.12, 7.004], [5.781, 6.829, 8.766], [3.258, 7.657, 8.374], [7.761, 6.158, 3.085], [1.867, 5.938, 5.316], [2.677, 8.082, 7.113], [1.633, 0.944, 2.268], [5.896, 1.132, 2.184], [5.11, 1.875, 6.161], [4.807, 3.03, 0.722], [1.393, 5.73, 6.608], [2.116, 3.335, 0.682], [5.516, 0.755, 5.172], [7.271, 7.78, 5.101], [9.085, 1.791, 8.321], [7.692, 5.545, 0.814], [7.72, 7.937, 6.503]], "H": [[6.214, 6.608, 1.826], [6.041, 2.216, 6.592], [2.39, 8.052, 1.084], [6.182, 0.154, 7.556], [7.734, 3.209, 2.039], [6.134, 8.11, 1.818], [5.161, 3.889, 0.146], [2.802, 6.8, 8.861], [4.914, 7.965, 3.014], [5.665, 0.954, 8.957], [4.029, 5.927, 1.043], [6.871, 2.776, 7.871], [8.986, 1.352, 5.834], [7.741, 3.504, 4.305], [4.508, 8.499, 0.921], [1.723, 0.773, 8.946], [8.72, 5.76, 1.129], [0.6, 7.424, 0.415], [0.212, 4.512, 2.467], [5.398, 6.073, 0.318], [0.362, 8.93, 4.668], [4.299, 4.527, 8.303], [1.63, 5.461, 8.888], [9.028, 1.861, 3.916], [0.964, 1.758, 7.927]]}}, "run_times": ["melt and quenches on learned NEPs in LAMMPS, and an anneal on PET-MAD-S 1.6, 6 runs (117 to 120 atoms): 6,226 to 6,952 s each on 4 vCPUs (AMD EPYC).", "r²SCAN+rVV10 relaxation in VASP, 6 runs (117 to 120 atoms): 652 to 1,940 s each on 16 vCPUs (AMD EPYC, Intel Xeon).", "r²SCAN response to a field in VASP, 4 runs (117 to 120 atoms): 352 to 1,550 s each on 16 vCPUs (AMD EPYC, Intel Xeon).", "r²SCAN+rVV10 force constants in VASP, 3 runs (117 to 120 atoms): 474 to 919 s each on 16 vCPUs (AMD EPYC).", "r²SCAN+rVV10 elastic constants in VASP, 5 runs (117 to 120 atoms): 622 to 1,699 s each on 16 vCPUs (AMD EPYC, Intel Xeon).", "HSE06 levels in VASP, 4 runs (117 to 120 atoms): 48 to 67 s each on 16 vCPUs (AMD EPYC, Intel Xeon).", "r²SCAN optical spectrum in VASP, 4 runs (117 to 120 atoms): 128 to 317 s each on 16 vCPUs (AMD EPYC).", "r²SCAN+rVV10 force constants in VASP, with no result: 532 s on 16 vCPUs (AMD EPYC).", "r²SCAN+rVV10 elastic constants in VASP, with no result: 486 s on 16 vCPUs (AMD EPYC)."]}